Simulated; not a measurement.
{"material": "P6₃/mcm Hf₅Al₃N(10-11) on Fm-3m YH₂(111)", "family": "joints between two conductors", "design": {"substrate": "YH2", "film": "Hf5Al3N", "fit": 1}, "method": "One abrupt interface between two stoichiometric slabs in vacuum, at 0 K, with the film strained to the substrate. Indices are on the axes of each space group's standard setting. Each crystal was relaxed beforehand in r²SCAN+rVV10 in VASP. The learned potential PET-MAD ranked its faces and endings, and with D3 chose the arrangement, and but for magnetic metals and some other magnets set the film's thinning and inner displacements and each slab's far face, which DFT holds as they are. r²SCAN+rVV10 in our DFT code (PAW, 480 eV, dipole correction) relaxed up to 6 Å on each side of the interface, and the same atoms of each slab alone, for up to three pairs of endings. The values are those of the pair with the highest work of separation less the cost of its two cuts, which is the potential's less what the bare slabs gain in DFT.", "check_against_measurements": {"summary": "The works were compared with published values for 30 pairs. The 6 pairs of solid elements, whose values rest on estimated surface energies, were 0.27 J/m² off (root mean square), but the 24 of a metal on a carbide, nitride or boride, mostly measured as liquid drops and then raised by 28% (the median by which the solid metals' calculated surface energies exceed their liquids' measured surface tensions), were 1.3 J/m² too high on average, and their differences hardly beat predicting none (1.15 against 1.26 J/m²). The work functions of 41 faces, nearly all of elements, were 0.31 eV off, and 0.11 eV too low on average. Works between other compounds, and the distance, are unchecked. About a fifth of the library was added after this comparison: most of its magnets, ordered alloys and semimetals, every crystal of over 24 atoms, and those with Pr, Nd or a noble gas.", "properties": {"work of separation": {"bar": "missed, with an error in a change of 1.18 J/m², against a bar of 0.45 and 1.44 for predicting no change", "least_change_taken_as_resolved": "1.45 J/m²"}, "contact potential": {"bar": "missed, with an error in a change of 0.41 eV, against a bar of 0.30 and 0.82 for predicting no change", "least_change_taken_as_resolved": "0.45 eV"}}}, "warnings": ["Nothing tests how far the two crystals would react in time, or whether this interface could be grown. Other faces, endings or oxygen contents can give very different values."], "substrate": {"formula": "YH2", "space_group": "Fm-3m", "lattice_lengths_A": [5.192, 5.192, 5.192], "face": "(111)", "cells_in_the_ending": 1, "outer_planes_before_relaxing": "H, Y at 0.7 Å, H at 1.5 Å, H at 3.0 Å", "on_the_relaxed_bare_face": "each element's outermost atom lies at a depth of 0.0 Å for H and 0.9 Å for Y", "bare_work_function_eV": 2.9}, "film": {"formula": "Hf5Al3N", "space_group": "P6_3/mcm", "lattice_lengths_A": [8.031, 8.031, 5.629], "face": "(10-11)", "cells_in_the_ending": 1, "outer_planes_before_relaxing": "Hf₂N, HfAl at 0.8 Å, HfAl at 1.2 Å, HfAl at 1.6 Å", "on_the_relaxed_bare_face": "each element's outermost atom lies at a depth of 0.0 Å for N, 0.1 Å for Hf and 0.7 Å for Al", "note": "The lattice lengths are the unstrained crystal's, and the bare levels the strained film's.", "bare_work_function_eV": 3.46}, "fit": "2 cells of Hf₅Al₃N(10-11) on 12 of YH₂(111), with [11-2-3] along [2-31], in 140.1 Å² and 252 atoms; the film is strained by +0.2% and −2.8% in the plane and +0.8% along its normal", "values": {"work_of_separation_J_per_m2": 1.77, "shortest_distance_across_A": 2.01, "contact_potential_eV": 0.56}, "standard_errors": {"work_of_separation_J_per_m2": 0.01, "contact_potential_eV": 0.19, "shortest_distance_across_A": 0.02}, "definitions": {"work_of_separation_J_per_m2": "The energy to part the interface into two relaxed slabs, with the film still strained.", "shortest_distance_across_A": "The shortest distance between an atom of the substrate and one of the film.", "contact_potential_eV": "The film's work function less the substrate's, on the bare faces that join.", "standard_errors": "Rough allowances for tied endings, a field in a slab, charge in r²SCAN's bands or a semimetal's gap on the k-mesh. They aren't statistical, and leave out the method's own error."}, "search": ["the learned potential PET-MAD, with D3's dispersion, relaxed 48 placings of 3 pairs of endings, and has a work of separation of 1.97 J/m² for this one", "YH₂ ends, before relaxing and in one cell of its face, in H, Y at 0.7 Å, H at 1.5 Å, H at 3.0 Å", "Hf₅Al₃N ends, before relaxing and in one cell of its face, in Hf₂N, HfAl at 0.8 Å, HfAl at 1.2 Å, HfAl at 1.6 Å"], "other_endings": ["in the same DFT with Hf₅Al₃N ending in HfAl, Hf₂N at 0.7 Å, HfAl at 1.4 Å, HfAl at 1.8 Å, which ranks 0.03 J/m² behind: contact potential +0.94 eV and work of separation 1.76 J/m², with a bare work function of 3.84 eV for Hf₅Al₃N and Hf–H nearest across (its joined cell's furthest atom, of H, moved 1.53 Å; less sure, for a rearranged joined cell)", "in the same DFT with Hf₅Al₃N ending in HfAl, HfAl at 0.4 Å, HfAl at 0.8 Å, Hf₂N at 1.5 Å, which ranks 0.06 J/m² behind: contact potential +1.14 eV and work of separation 1.69 J/m², with a bare work function of 4.04 eV for Hf₅Al₃N and Al–H nearest across (its joined cell's furthest atom, of H, moved 1.69 Å; less sure, for a rearranged joined cell and a rearranged bare slab)", "another pair of endings ties with the first, in this ranking or in the potential's alone, so its values could have come first"], "bonding": "shortest distance across 2.01 Å (Hf–H, the film's atom first); contacts within 1.17 times their covalent radii and 0.7 Å of both atoms' shortest: Hf–H 5.0 per nm² at 2.01–2.24 Å, N–Y 1.4 per nm² at 2.38–2.41 Å, Al–Y 4.3 per nm² at 3.05–3.48 Å, Hf–Y 1.4 per nm² at 3.43–3.64 Å", "structure": {"cell_A": [[-1.836, 9.538, 0.0], [-14.684, 0.0, 0.0], [0.0, 0.0, 38.4]], "symbols": "H Y H H Y H H Y H H Y H H Y H H Y H H Y H H Y H H Y H H Y H H Y H H Y H H Y H H Y H H Y H H Y H H Y H H Y H H Y H H Y H H Y H H Y H H Y H H Y H H Y H H Y H H Y H H Y H H Y H H Y H H Y H H Y H H Y H H Y H H Y H H Y H H Y H H Y H H Y H H Y H H Y H H Y H H Y H H Y H H Y H H Y H H Y H H Y H Al Hf Hf Al Hf Al Hf N Hf Al Hf Hf Al Hf Al Hf N Hf Al Hf Hf Al Hf Al Hf N Hf Al Hf Hf Al Hf Al Hf N Hf Al Hf Hf Al Hf Al Hf N Hf Al Hf Hf Al Hf Al Hf N Hf Al Hf Hf Al Hf Al Hf N Hf Al Hf Hf Al Hf Al Hf N Hf Al Hf Hf Al Hf Al Hf N Hf Al Hf Hf Al Hf Al Hf N Hf Al Hf Hf Al Hf Al Hf N Hf Al Hf Hf Al Hf Al Hf N Hf", "substrate_atoms": 144, "positions_from_the_learned_potential_A": [[-11.02, 2.12, 6.92], [-12.86, 9.53, 7.85], [-9.19, 1.06, 8.53], [-12.86, 9.54, 10.04], [-9.19, 1.06, 10.81], [-11.02, 2.12, 11.56], [-9.2, 1.07, 13.06], [-11.04, 2.12, 13.79], [-12.87, 9.54, 14.64], [-11.02, 2.13, 16.04], [-12.85, 9.53, 17.01], [-9.19, 1.2, 17.18], [-12.86, 5.3, 6.92], [-12.86, 3.17, 7.85], [-11.03, 4.24, 8.53], [-12.86, 3.18, 10.04], [-11.02, 4.24, 10.81], [-12.86, 5.3, 11.56], [-11.01, 4.24, 13.07], [-12.82, 5.26, 13.83], [-12.85, 3.15, 14.65], [-12.77, 5.21, 16.1], [-12.7, 3.14, 17.09], [-10.9, 4.42, 17.58], [-14.69, 8.48, 6.92], [-14.69, 6.35, 7.85], [-12.86, 7.41, 8.53], [-14.69, 6.36, 10.04], [-12.86, 7.42, 10.81], [-14.69, 8.48, 11.56], [-12.84, 7.4, 13.08], [-14.67, 8.45, 13.81], [-14.67, 6.32, 14.59], [-14.69, 8.43, 16.05], [-14.62, 6.24, 16.88], [-12.86, 7.41, 17.01], [-7.35, 2.12, 6.92], [-9.19, 9.53, 7.85], [-5.52, 1.06, 8.53], [-9.19, 9.54, 10.04], [-5.52, 1.06, 10.81], [-7.35, 2.12, 11.56], [-5.51, 1.04, 13.05], [-7.34, 2.14, 13.75], [-7.36, 0.04, 14.53], [-7.33, 2.24, 15.95], [-7.31, 0.23, 16.83], [-5.32, 1.12, 17.66], [-9.18, 5.3, 6.92], [-9.19, 3.17, 7.85], [-7.36, 4.24, 8.53], [-9.19, 3.18, 10.04], [-7.35, 4.24, 10.81], [-9.19, 5.3, 11.56], [-7.34, 4.27, 13.06], [-9.17, 5.34, 13.8], [-9.19, 3.2, 14.42], [-9.13, 5.42, 16.04], [-9.26, 3.24, 16.59], [-7.42, 4.02, 17.5], [-11.02, 8.48, 6.92], [-11.02, 6.35, 7.85], [-9.19, 7.41, 8.53], [-11.02, 6.36, 10.04], [-9.19, 7.42, 10.81], [-11.02, 8.48, 11.56], [-9.19, 7.44, 13.07], [-11.02, 8.5, 13.81], [-11.02, 6.4, 14.58], [-10.96, 8.59, 16.06], [-10.99, 6.51, 16.85], [-9.05, 7.61, 17.47], [-3.68, 2.12, 6.92], [-5.52, 9.53, 7.85], [-1.85, 1.06, 8.53], [-5.52, 9.54, 10.04], [-1.84, 1.06, 10.81], [-3.68, 2.12, 11.56], [-1.83, 1.05, 13.06], [-3.68, 2.09, 13.78], [-5.51, 9.49, 14.55], [-3.72, 2.01, 16.0], [-5.58, 9.4, 16.81], [-1.91, 0.91, 17.5], [-5.51, 5.3, 6.92], [-5.52, 3.17, 7.85], [-3.69, 4.24, 8.53], [-5.52, 3.18, 10.04], [-3.68, 4.24, 10.81], [-5.51, 5.3, 11.56], [-3.68, 4.24, 13.07], [-5.51, 5.3, 13.81], [-5.5, 3.18, 14.52], [-5.52, 5.23, 16.08], [-5.44, 3.17, 16.79], [-3.7, 4.25, 17.48], [-7.35, 8.48, 6.92], [-7.35, 6.35, 7.85], [-5.52, 7.41, 8.53], [-7.35, 6.36, 10.04], [-5.52, 7.42, 10.81], [-7.35, 8.48, 11.56], [-5.52, 7.42, 13.08], [-7.36, 8.47, 13.81], [-7.32, 6.37, 14.64], [-7.44, 8.5, 16.04], [-7.29, 6.24, 17.1], [-5.54, 7.31, 16.59], [-14.69, 2.12, 6.92], [-1.84, 9.53, 7.85], [-12.86, 1.06, 8.53], [-1.84, 9.54, 10.04], [-12.86, 1.06, 10.81], [-14.69, 2.12, 11.56], [-12.85, 1.04, 13.08], [-14.68, 2.13, 13.79], [-14.66, 0.0, 14.53], [-14.74, 2.14, 16.01], [-14.65, 0.08, 16.78], [-12.8, 1.08, 16.77], [-1.84, 5.3, 6.92], [-1.84, 3.17, 7.85], [-14.7, 4.24, 8.53], [-1.84, 3.18, 10.04], [-14.69, 4.24, 10.81], [-1.84, 5.3, 11.56], [-14.68, 4.24, 13.08], [-1.84, 5.29, 13.81], [-1.85, 3.16, 14.53], [-1.84, 5.24, 16.08], [-1.96, 3.05, 16.75], [-14.71, 3.99, 17.35], [-3.68, 8.48, 6.92], [-3.68, 6.35, 7.85], [-1.85, 7.41, 8.53], [-3.68, 6.36, 10.04], [-1.84, 7.42, 10.81], [-3.68, 8.48, 11.56], [-1.83, 7.41, 13.07], [-3.66, 8.47, 13.79], [-3.68, 6.36, 14.6], [-3.62, 8.48, 16.01], [-3.68, 6.34, 16.88], [-1.74, 7.48, 17.36], [-8.92, 5.2, 31.32], [-8.01, 2.52, 31.48], [-13.35, 6.44, 30.87], [-9.2, 9.43, 30.99], [-7.21, 7.37, 30.88], [-4.48, 6.78, 30.69], [-10.44, 7.09, 29.84], [-4.12, 3.26, 29.89], [-6.02, 4.43, 29.81], [-11.76, 4.48, 29.66], [-9.18, 3.54, 29.09], [-3.14, 5.07, 28.84], [-7.07, 1.91, 28.95], [-7.96, 8.89, 28.51], [-8.11, 6.11, 28.52], [-12.87, 7.23, 27.76], [-5.1, 4.68, 27.74], [-5.54, 6.91, 27.7], [-10.29, 8.0, 27.04], [-10.41, 5.18, 27.16], [-7.05, 4.33, 26.65], [-9.48, 2.6, 26.53], [-7.3, 0.92, 26.35], [-12.94, 4.73, 26.24], [-4.18, 4.96, 25.65], [-6.09, 6.1, 25.55], [-8.01, 7.23, 25.45], [-5.67, 2.7, 24.87], [-11.32, 6.51, 24.78], [-5.12, 7.89, 24.43], [-9.14, 4.84, 24.5], [-8.32, 2.17, 24.0], [-10.06, 8.95, 24.19], [-6.61, 5.29, 23.44], [-7.09, 7.51, 23.37], [-13.97, 4.96, 23.34], [-4.18, 6.19, 22.37], [-3.99, 3.45, 22.62], [-9.06, 7.12, 22.34], [-11.42, 5.42, 22.22], [-9.25, 3.71, 21.81], [-6.57, 2.81, 21.84], [-6.22, 7.82, 21.27], [-8.09, 8.98, 21.3], [-1.77, 5.36, 21.17], [-7.78, 5.59, 20.3], [-5.18, 4.67, 20.05], [-13.44, 6.01, 20.28], [-11.28, 7.7, 19.99], [-10.48, 4.99, 19.53], [-3.92, 7.17, 19.77], [-8.7, 8.12, 19.39], [-15.28, 5.77, 19.18], [-7.64, 2.89, 19.17], [-0.66, 0.43, 31.32], [-1.58, 7.28, 31.48], [-5.09, 1.67, 30.87], [-0.94, 4.67, 30.99], [-13.64, 2.6, 30.88], [-10.9, 2.02, 30.69], [-2.18, 2.32, 29.84], [-12.38, 8.03, 29.89], [-14.28, 9.2, 29.81], [-5.34, 9.25, 29.66], [-2.76, 8.31, 29.09], [-9.57, 0.3, 28.84], [-15.33, 6.67, 28.95], [-14.38, 4.12, 28.51], [-14.54, 1.34, 28.52], [-4.61, 2.46, 27.76], [-13.36, 9.45, 27.74], [-11.96, 2.14, 27.7], [-2.03, 3.23, 27.04], [-2.15, 0.41, 27.16], [-15.31, 9.1, 26.65], [-3.05, 7.37, 26.53], [-15.56, 5.69, 26.35], [-6.51, 9.5, 26.24], [-10.6, 0.19, 25.65], [-12.51, 1.33, 25.55], [-14.43, 2.46, 25.45], [-13.93, 7.47, 24.87], [-3.06, 1.74, 24.78], [-11.55, 3.12, 24.43], [-0.88, 0.07, 24.5], [-2.01, 6.89, 24.02], [-1.81, 4.15, 24.18], [-13.03, 0.54, 23.47], [-13.51, 2.73, 23.37], [-5.71, 0.22, 23.28], [-10.56, 1.34, 22.52], [-12.22, 8.14, 22.67], [-0.8, 2.38, 22.27], [-3.22, 0.75, 22.11], [-2.76, 8.68, 21.88], [-14.88, 7.55, 22.07], [-12.58, 3.06, 21.29], [-14.5, 4.24, 21.32], [-8.21, 0.53, 21.15], [-14.16, 1.0, 20.08], [-13.56, 9.37, 20.43], [-5.23, 1.15, 19.9], [-2.92, 3.0, 20.01], [-2.09, 0.45, 19.49], [-10.38, 2.16, 19.56], [-14.99, 3.63, 19.33], [-7.26, 0.76, 19.17], [-15.97, 7.76, 19.31]], "relaxed_positions_A": [[-11.02, 2.12, 6.92], [-12.86, 9.53, 7.85], [-9.19, 1.06, 8.53], [-12.86, 9.54, 10.04], [-9.19, 1.06, 10.81], [-11.02, 2.12, 11.56], [-9.18, 1.09, 13.05], [-11.02, 2.13, 13.78], [-12.86, 9.54, 14.65], [-10.99, 2.12, 16.04], [-12.79, 9.56, 17.03], [-9.07, 1.35, 17.4], [-12.86, 5.3, 6.92], [-12.86, 3.17, 7.85], [-11.03, 4.24, 8.53], [-12.86, 3.18, 10.04], [-11.02, 4.24, 10.81], [-12.86, 5.3, 11.56], [-11.0, 4.25, 13.04], [-12.81, 5.25, 13.82], [-12.85, 3.15, 14.64], [-12.76, 5.23, 16.09], [-12.7, 3.17, 17.02], [-10.92, 4.46, 17.51], [-14.69, 8.48, 6.92], [-14.69, 6.35, 7.85], [-12.86, 7.41, 8.53], [-14.69, 6.36, 10.04], [-12.86, 7.42, 10.81], [-14.69, 8.48, 11.56], [-12.83, 7.4, 13.09], [-14.67, 8.45, 13.79], [-14.64, 6.33, 14.62], [-14.65, 8.45, 16.06], [-14.57, 6.27, 16.93], [-12.81, 7.46, 16.81], [-7.35, 2.12, 6.92], [-9.19, 9.53, 7.85], [-5.52, 1.06, 8.53], [-9.19, 9.54, 10.04], [-5.52, 1.06, 10.81], [-7.35, 2.12, 11.56], [-5.5, 1.05, 13.03], [-7.31, 2.14, 13.74], [-7.34, 0.03, 14.51], [-7.33, 2.26, 15.94], [-7.25, 0.26, 16.79], [-5.32, 1.13, 17.68], [-9.18, 5.3, 6.92], [-9.19, 3.17, 7.85], [-7.36, 4.24, 8.53], [-9.19, 3.18, 10.04], [-7.35, 4.24, 10.81], [-9.19, 5.3, 11.56], [-7.34, 4.27, 13.04], [-9.16, 5.34, 13.78], [-9.17, 3.2, 14.4], [-9.13, 5.46, 16.01], [-9.26, 3.3, 16.55], [-7.41, 4.0, 17.51], [-11.02, 8.48, 6.92], [-11.02, 6.35, 7.85], [-9.19, 7.41, 8.53], [-11.02, 6.36, 10.04], [-9.19, 7.42, 10.81], [-11.02, 8.48, 11.56], [-9.19, 7.45, 13.06], [-11.01, 8.54, 13.78], [-11.01, 6.43, 14.56], [-10.92, 8.64, 16.06], [-10.94, 6.54, 16.8], [-9.03, 7.65, 17.43], [-3.68, 2.12, 6.92], [-5.52, 9.53, 7.85], [-1.85, 1.06, 8.53], [-5.52, 9.54, 10.04], [-1.84, 1.06, 10.81], [-3.68, 2.12, 11.56], [-1.83, 1.06, 13.04], [-3.68, 2.1, 13.79], [-5.5, 9.49, 14.55], [-3.72, 2.02, 16.01], [-5.58, 9.41, 16.79], [-1.91, 0.88, 17.48], [-5.51, 5.3, 6.92], [-5.52, 3.17, 7.85], [-3.69, 4.24, 8.53], [-5.52, 3.18, 10.04], [-3.68, 4.24, 10.81], [-5.51, 5.3, 11.56], [-3.66, 4.24, 13.06], [-5.51, 5.29, 13.8], [-5.48, 3.19, 14.54], [-5.5, 5.27, 16.09], [-5.43, 3.19, 16.81], [-3.62, 4.22, 17.36], [-7.35, 8.48, 6.92], [-7.35, 6.35, 7.85], [-5.52, 7.41, 8.53], [-7.35, 6.36, 10.04], [-5.52, 7.42, 10.81], [-7.35, 8.48, 11.56], [-5.5, 7.42, 13.08], [-7.36, 8.48, 13.79], [-7.31, 6.38, 14.63], [-7.39, 8.46, 16.02], [-7.29, 6.25, 17.04], [-5.48, 7.33, 17.03], [-14.69, 2.12, 6.92], [-1.84, 9.53, 7.85], [-12.86, 1.06, 8.53], [-1.84, 9.54, 10.04], [-12.86, 1.06, 10.81], [-14.69, 2.12, 11.56], [-12.84, 1.04, 13.08], [-14.69, 2.12, 13.78], [-14.64, -0.01, 14.55], [-14.68, 2.13, 16.02], [-14.63, 0.04, 16.78], [-12.78, 1.07, 16.99], [-1.84, 5.3, 6.92], [-1.84, 3.17, 7.85], [-14.7, 4.24, 8.53], [-1.84, 3.18, 10.04], [-14.69, 4.24, 10.81], [-1.84, 5.3, 11.56], [-14.67, 4.24, 13.07], [-1.82, 5.29, 13.81], [-1.84, 3.16, 14.53], [-1.76, 5.23, 16.09], [-1.92, 3.0, 16.73], [-14.69, 3.98, 17.38], [-3.68, 8.48, 6.92], [-3.68, 6.35, 7.85], [-1.85, 7.41, 8.53], [-3.68, 6.36, 10.04], [-1.84, 7.42, 10.81], [-3.68, 8.48, 11.56], [-1.82, 7.4, 13.06], [-3.64, 8.49, 13.79], [-3.67, 6.35, 14.59], [-3.62, 8.43, 16.0], [-3.62, 6.33, 16.88], [-1.71, 7.46, 17.35], [-8.99, 5.2, 31.31], [-8.07, 2.52, 31.48], [-13.41, 6.44, 30.87], [-9.27, 9.44, 30.98], [-7.28, 7.37, 30.87], [-4.54, 6.79, 30.68], [-10.5, 7.09, 29.83], [-4.18, 3.26, 29.88], [-6.08, 4.43, 29.8], [-11.83, 4.49, 29.66], [-9.24, 3.54, 29.09], [-3.2, 5.07, 28.83], [-7.13, 1.91, 28.94], [-8.02, 8.89, 28.5], [-8.17, 6.11, 28.52], [-12.93, 7.23, 27.75], [-5.16, 4.68, 27.73], [-5.6, 6.91, 27.69], [-10.35, 8.0, 27.03], [-10.47, 5.18, 27.15], [-7.12, 4.33, 26.64], [-9.54, 2.6, 26.52], [-7.36, 0.92, 26.35], [-13.0, 4.73, 26.23], [-4.24, 4.96, 25.64], [-6.15, 6.1, 25.54], [-8.07, 7.23, 25.44], [-5.73, 2.7, 24.86], [-11.38, 6.51, 24.77], [-5.18, 7.89, 24.42], [-9.2, 4.84, 24.49], [-8.4, 2.16, 23.99], [-10.13, 8.94, 24.17], [-6.67, 5.27, 23.44], [-7.13, 7.5, 23.35], [-14.02, 4.97, 23.36], [-4.23, 6.18, 22.4], [-4.07, 3.45, 22.6], [-9.1, 7.12, 22.34], [-11.44, 5.42, 22.21], [-9.3, 3.69, 21.77], [-6.65, 2.75, 21.86], [-6.27, 7.82, 21.28], [-8.12, 8.96, 21.27], [-1.82, 5.32, 21.23], [-7.92, 5.54, 20.23], [-5.3, 4.62, 20.16], [-13.53, 6.01, 20.3], [-11.33, 7.66, 19.97], [-10.69, 4.91, 19.47], [-3.99, 7.09, 19.81], [-8.75, 8.1, 19.37], [-15.34, 5.71, 19.14], [-7.72, 2.76, 19.13], [-0.73, 0.44, 31.31], [-1.65, 7.29, 31.48], [-5.15, 1.67, 30.87], [-1.01, 4.67, 30.98], [-13.7, 2.6, 30.87], [-10.97, 2.02, 30.68], [-2.24, 2.32, 29.83], [-12.44, 8.03, 29.88], [-14.34, 9.2, 29.8], [-5.4, 9.25, 29.66], [-2.82, 8.31, 29.09], [-9.63, 0.3, 28.83], [-15.39, 6.68, 28.94], [-14.45, 4.12, 28.5], [-14.6, 1.34, 28.52], [-4.67, 2.46, 27.75], [-13.42, 9.45, 27.73], [-12.03, 2.14, 27.69], [-2.09, 3.23, 27.03], [-2.21, 0.41, 27.15], [-15.38, 9.1, 26.64], [-3.11, 7.37, 26.52], [-15.62, 5.69, 26.35], [-6.58, 9.5, 26.23], [-10.66, 0.19, 25.64], [-12.58, 1.33, 25.54], [-14.49, 2.47, 25.44], [-13.99, 7.47, 24.86], [-3.13, 1.74, 24.77], [-11.61, 3.12, 24.42], [-0.94, 0.07, 24.49], [-2.06, 6.92, 24.02], [-1.88, 4.17, 24.16], [-13.09, 0.52, 23.46], [-13.57, 2.73, 23.36], [-5.76, 0.2, 23.3], [-10.62, 1.32, 22.48], [-12.31, 8.12, 22.63], [-0.83, 2.39, 22.3], [-3.27, 0.77, 22.09], [-2.86, 8.68, 21.88], [-14.96, 7.56, 22.05], [-12.62, 3.05, 21.33], [-14.54, 4.24, 21.33], [-8.23, 0.49, 21.18], [-14.24, 0.95, 20.12], [-13.62, 9.32, 20.35], [-5.29, 1.15, 19.92], [-2.96, 2.98, 20.03], [-2.15, 0.42, 19.44], [-10.44, 2.09, 19.59], [-15.0, 3.62, 19.34], [-7.29, 0.66, 19.14], [-16.06, 7.67, 19.33]], "largest_force_eV_per_A": 0.078}, "run_times": ["structure search with the learned potential PET-MAD and D3 (252 atoms): 925 s on 16 vCPUs (AMD EPYC).", "r²SCAN+rVV10 relaxation of a slab in our DFT code, 7 runs (108 to 252 atoms): 280 to 2,433 s each on 16 vCPUs (Intel Xeon).", "r²SCAN+rVV10 single point of a slab in our DFT code, 7 runs (108 to 252 atoms): 58 to 650 s each on 16 vCPUs (Intel Xeon)."]}